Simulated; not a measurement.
{"formula": "Ba6PdAg", "space_group": "R-3", "property": "orbital make-up of the electronic states", "method": {"name": "r²SCAN, with Löwdin's projections of the states", "program": "our DFT code", "known_error": "In our tests on 61 crystals, our DFT code and VASP agreed within 0.05 eV on a centre and 1 point on a share nine times in ten, but another choice of orbitals often changes a share by 10 to 60% of itself, and typically moves a centre by 0.1 eV, or by 0.3 for an early metal's d and 0.7 for a metal's p."}, "notes": ["Our DFT code projects the states on free atoms' orbitals, made orthogonal by Löwdin's method, and our own script averages over energy, so counts and shares are approximate.", "The remaining notes are on the crystal's structure and ground state.", "r²SCAN can give a metal moments that are too large, or that the real one lacks, and can choose the wrong order."], "caution": "Some of these results are doubtful; see the notes after them.", "values": {"filled_shells": null, "shares_at_the_fermi_level_percent": null}, "structure": {"cell": {"a": 8.038, "c": 23.064}, "sites": [["Ba", "18f", -0.0008, 0.3209, 0.9192], ["Pd", "3a", 0, 0, 0], ["Ag", "3b", 0, 0, 0.5]], "relaxed_in": "r²SCAN", "starting_structure": "a calculated one from the Alexandria database"}, "ground_state": {"method": "r²SCAN", "program": "our DFT code", "energy_above_hull_meV_per_atom": 16, "magnetic_order": "ferromagnetic", "kind_of_order_is_decided_in_this_method": false}, "notes_on_the_results": {"notes": ["A run for this analysis departs from the ground state's: a moment differs by 0.33 μB. So one of the two isn't converged, or they are in different states. For that reason its figures, which follow, don't count as the crystal's values. Filled states per atom, of the shells that this analysis covers, with their centre, and in brackets their mean energies around the 10% and the 90% mark: Ba 5p, 6.0 electrons at −14.62 eV (−14.78 to −14.51); Pd 4d, 9.7 electrons at −3.03 eV (−3.09 to −2.92); Ag 4d, 9.9 electrons at −5.10 eV (−5.12 to −5.08). Energies are from the Fermi level, and states are counted down to −12 eV, or −17 for Ba 5p. A shell may have gaps between its marks, and a little weight in a distant band can pull either one far out.", "A run for this analysis departs from the ground state's: a moment differs by 0.33 μB. So one of the two isn't converged, or they are in different states. For that reason its figures, which follow, don't count as the crystal's values. States at the Fermi level, per eV and per atom of each element: Ba 5d 0.871, Pd 4d 0.046 and Ag 4d 0.017. So the states there are 77% Ba 5d, 1% Pd 4d and 22% in other orbitals. The d shell of Ba is wide enough to take in part of its neighbours' states, so its share can be too high. All the states, of both spins, per eV and atom: 0.848 at the Fermi level. Below it they average 1.051 over 0.3 eV and 0.749 over 1.5 eV, and above it 0.839 and 1.622. Within 1.5 eV of the Fermi level, and averaged over about 0.1 eV, that density is highest (2.62) at +0.75 eV, and stays above half of that from +0.48 to +1.43 eV. Unaveraged, it is under 0.002, as in a gap or a very light band, from about −1.72 to −1.47 eV.", "The remaining notes are on the crystal's structure and ground state.", "The magnetic order is undecided, since no order with opposed spins was tried."]}, "run_times": {"this_property": ["Our DFT code, r²SCAN single point with density of states, 8 runs (8 atoms, 10×10×10 k-mesh for the density of states, spin-polarised): from 83 s (6×6×6 k-mesh) to 3.1 min (8×8×8 k-mesh) on 16 vCPUs, summing to 19 min.", "Of these, the runs added for the analysis of the shells (methods run: r²SCAN) used 2.9 vCPU-hours.", "Of these, the runs added for the analysis of the Fermi level (methods run: r²SCAN) used 2.3 vCPU-hours.", "A calculation may also rest on runs that weren't added for it."]}}